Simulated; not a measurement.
{"formula": "Pr11Ni4In9", "space_group": "Cmmm", "property": "surface energy and work function", "of": {"face": "(1 0 0)", "termination": "2 In (out of Ni2In2), with 2 Pr at 1.43 Å, Pr at 2.41 Å, 2 Ni (out of Ni2In2) at 2.90 Å and 2 In at 3.68 Å beneath it as cut"}, "method": {"name": "r²SCAN on a slab", "program": "our DFT code", "known_error": "In our r²SCAN tests, work functions were 0.2 eV too low on average and up to 0.7 (37 faces of 16 crystals), and five elements' mean surface energies within 21% of measurement; compounds' are untested."}, "notes": ["The surface stress is rough: in our test on one face of a metal, it went from 0.8 to 1.9 N/m with the mesh and the thickness.", "The cut isn't flat, but goes round some atoms.", "The cut breaks 28.3 Pr–In (3.33 to 3.61 Å) and 7.1 Pr–Pr (3.60 to 3.69 Å) bonds per nm², for the two new faces together.", "The slab is bare and stoichiometric. A learned potential (PET-OMat) chose its cut and starting positions, from which r²SCAN relaxed it. A reconstruction may have been missed, and no other thickness was tried.", "The remaining notes are on the crystal's structure and ground state.", "Pr is calculated as trivalent, with its 4f electrons held in the core, so their moment and levels are left out. Its PAW file is pslibrary's, regenerated with an added f projector that was set by agreement with VASP."], "values": {"surface_energy_J_per_m2": 1.1, "work_function_eV": 3.53, "tensile_surface_stress_averaged_over_directions_N_per_m": 0.4, "outer_atoms_move_out_from_slab_middle_A": {"In": -0.23}}, "structure": {"cell": {"a": 14.902, "b": 22.326, "c": 3.799}, "sites": [["Pr", "2a", 0, 0, 0], ["Pr", "4g", 0.3134, 0, 0], ["Pr", "4i", 0, 0.1625, 0], ["Pr", "4i", 0, 0.3748, 0], ["Pr", "8p", 0.2473, 0.1694, 0], ["Ni", "8q", 0.1538, 0.3984, 0.5], ["In", "2c", 0.5, 0, 0.5], ["In", "8q", 0.1015, 0.2659, 0.5], ["In", "8q", 0.1515, 0.0692, 0.5]], "relaxed_in": "r²SCAN", "starting_structure": "a calculated one from the Materials Project", "slab": {"atoms": 48, "thickness_A": 14.9, "surface_cell": {"a": 3.8, "b": 22.33, "gamma": 90.0}}}, "ground_state": {"method": "r²SCAN", "program": "our DFT code", "energy_above_hull_meV_per_atom": 0, "magnetic_order_without_4f_moments": "none"}, "notes_on_the_results": {"notes": ["Another cut of this face gives 1.09 J/m²."]}, "run_times": {"this_property": ["The learned potential PET-OMat, first guess at the structure, which DFT may not use (24 atoms): 8 s on 4 vCPUs (AMD EPYC).", "The learned potential PET-OMat, screening and relaxations of candidate slabs, 3 runs (at most 112 atoms): from 47 s (1 face) to 5.2 min (12 faces) on 16 vCPUs, summing to 7.1 min.", "Our DFT code, r²SCAN relaxation in a fixed cell, 5 runs (cell with vacuum): from 47 s (24 atoms, 30 k-points, 5 steps) to 3.9 min (48 atoms, 20 k-points, 5 steps) on 16 vCPUs (Intel Xeon), summing to 10 min.", "Our DFT code, r²SCAN single point, 9 runs: from 52 s (24 atoms, 60 k-points, cell with vacuum) to 2.5 min (48 atoms, 270 k-points) on 16 vCPUs (Intel Xeon), summing to 14 min.", "Together these used 8.4 vCPU-hours.", "These runs were for 5 cuts of its faces together."]}}